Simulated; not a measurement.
{"formula": "Na2CeHfSe4", "space_group": "P2/m", "property": "orbital make-up of the electronic states", "method": {"name": "r²SCAN+rVV10, with Löwdin's projections of the states", "program": "our DFT code", "known_error": "In our tests on 61 crystals, our DFT code and VASP agreed within 0.05 eV on a centre and 1 point on a share nine times in ten, but another choice of orbitals often changes a share by 10 to 60% of itself, and typically moves a centre by 0.1 eV, or by 0.3 for an early metal's d and 0.7 for a metal's p."}, "notes": ["Our DFT code projects the states on free atoms' orbitals, made orthogonal by Löwdin's method, and our own script averages over energy, so counts and shares are approximate.", "A shell's centre is the mean energy of the middle 80% of its filled states, over all its element's atoms, and its marks are the means around their 10% and 90% points. Its count includes its share of the bonds, so a formally empty shell has one too.", "Energies are from the Fermi level, and states are counted down to −12 eV, or −17 for Ce 5d, Hf 5d and Se 4p. A shell may have gaps between its marks, so its centre is a mean and needn't be a level. Weight in a distant band can pull a mark far out, and the centre too.", "Densities of states are of both spins, and are converged to about 5%, except beside narrow peaks and in dips. Those at the Fermi level are averaged over about 0.1 eV, so beside a steep edge they take in its tail.", "The rest of the states lies in shells that aren't named, such as most elements' outer s, or in no orbital, as between the atoms. Most metals' empty p shells aren't projected on, so their neighbours' counts and shares take in part of that weight.", "The d shell of Ce is wide enough to take in part of the neighbours' states, so its weight in the filled states and at the Fermi level can be too high.", "These states are calculated without spin–orbit coupling, which would split Ce 4f, Hf 5d and Se 4p.", "The remaining notes are on the crystal's structure and ground state.", "r²SCAN leaves the 4f electron of trivalent Ce at the Fermi level, which can make an insulator a metal. A partly filled 4f shell has several states in r²SCAN, and a calculation can end in one that is up to 0.1 eV per atom above the lowest.", "r²SCAN+rVV10 can give a metal moments that are too large, or that the real one lacks, and can choose the wrong order."], "caution": "The crystal's structure or ground state is in some doubt; see the notes after the results.", "structure": {"cell": {"a": 7.059, "b": 4.002, "c": 7.297, "beta": 108.15}, "sites": [["Na", "1a", 0, 0, 0], ["Na", "1e", 0.5, 0.5, 0], ["Ce", "1f", 0, 0.5, 0.5], ["Hf", "1g", 0.5, 0, 0.5], ["Se", "2m", 0.2711, 0, 0.7392], ["Se", "2n", 0.2782, 0.5, 0.273]], "relaxed_in": "r²SCAN+rVV10", "starting_structure": "a calculated one from the Alexandria database"}, "values": {"filled_shells": {"Ce 5d": {"electrons_per_atom": 1.9, "centre_eV": null, "lower_mark_eV": null, "upper_mark_eV": -1.4}, "Ce 4f": {"electrons_per_atom": 1.2, "centre_eV": -0.82, "lower_mark_eV": -3.1, "upper_mark_eV": -0.4}, "Hf 5d": {"electrons_per_atom": 2.7, "centre_eV": null, "lower_mark_eV": null, "upper_mark_eV": -0.2}, "Se 4p": {"electrons_per_atom": 4.8, "centre_eV": -4.08, "lower_mark_eV": -5.5, "upper_mark_eV": -2.9}}, "states_at_the_fermi_level_per_eV_per_atom": 0.42, "mean_states_per_eV_per_atom_in_ranges_from_the_fermi_level": {"−1.5 to 0 eV": 0.17, "−0.3 to 0 eV": 0.33, "0 to 0.3 eV": 0.65, "0 to 1.5 eV": 1.29}, "shares_at_the_fermi_level_percent": {"Hf 5d": 46, "Ce 4f": 19, "Ce 5d": 17, "Se 4p": 9, "the rest": 8}, "states_at_the_fermi_level_per_eV_per_atom_of_its_element": {"Ce 5d": 0.57, "Ce 4f": 0.65, "Hf 5d": 1.55, "Se 4p": 0.079}}, "ground_state": {"method": "r²SCAN+rVV10", "program": "our DFT code", "energy_above_hull_meV_per_atom": 69, "magnetic_order": "antiferromagnetic", "kind_of_order_is_decided_in_this_method": false}, "notes_on_the_results": {"notes": ["Part of Ce 5d lies far down, among the s bands, which pull its lower mark down to −12.5 eV, and can pull its centre too, which comes out at −4.75 eV, so neither is given as a value.", "Part of Hf 5d lies far down, among the s bands, which pull its lower mark down to −10.3 eV, and can pull its centre too, which comes out at −4.05 eV, so neither is given as a value.", "Within 1.5 eV of the Fermi level the density of states, per eV and atom and averaged over about 0.1 eV, is highest (2.77) at +1.40 eV. Unaveraged, it is under 0.002, as in a gap or a very light band, from about −2.28 to −0.73 eV.", "The remaining notes are on the crystal's structure and ground state.", "The magnetic order is undecided, since the lowest states are too close to rank with confidence."]}, "run_times": {"this_property": ["Our DFT code, r²SCAN+rVV10 single point with density of states, 2 runs (16 atoms, 800-point k-mesh for the density of states, spin-polarised): 6.8 min (135 k-points) and 7.5 min (416 k-points) on 16 vCPUs (Intel Xeon)."]}}